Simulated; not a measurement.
{"formula": "Ti4IrZn3", "space_group": "P4/mmm", "property": "relaxed structure and formation energy", "method": {"name": "r²SCAN", "program": "dft", "known_error": "On alloys and other crystals with few anions or none in our tests, it missed measured formation enthalpies by 0.05 eV per atom and volumes by 1.5% on average. Its competing phases and elements may have used any of our builds. Put on one zero, their energies agreed within 0.13 meV per atom in nine of ten, but about one magnetic run in fifty ended in another state."}, "notes": ["A learned potential took the relaxation's first steps, and DFT finished it. No distortion of lower symmetry was looked for, except any that an order of spins or orbitals brings, so the crystal may be unstable against one.", "The values with spin–orbit coupling rest on a further run, with no atom moved and the spins started along c. All the others leave it out.", "The hull is built from a list of measured and predicted phases of these elements, in the same method. Most of those were relaxed by a learned potential and then loosely by DFT, which in a few left the potential's cell as it was.", "In our tests the cohesive energies of 22 transition metals missed by 0.4 eV per atom on average, and a compound carries its elements' errors in proportion.", "The states at the Fermi level are averaged over about 0.1 eV.", "A label such as Zn1 counts that element's sites, in the structure's order.", "The formation energy is relative to ω-Ti (lower in r²SCAN than its usual form), fcc Ir and hcp Zn.", "Our list of phases has no other structure of this formula, so none was compared."], "caution": "Some of these results are doubtful; see the notes after them.", "structure": {"cell": {"a": 4.381, "c": 6.313}, "sites": [["Ti", "4i", 0, 0.5, 0.2474], ["Ir", "1a", 0, 0, 0], ["Zn", "1b", 0, 0, 0.5], ["Zn", "1c", 0.5, 0.5, 0], ["Zn", "1d", 0.5, 0.5, 0.5]], "relaxed_in": "r²SCAN", "before_relaxation": {"source": "a calculated one from the Alexandria database", "space_group": "P4/mmm", "cell": {"a": 4.419, "c": 6.316}, "sites": [["Ti", "4i", 0, 0.5, 0.2463], ["Ir", "1a", 0, 0, 0], ["Zn", "1b", 0, 0, 0.5], ["Zn", "1c", 0.5, 0.5, 0], ["Zn", "1d", 0.5, 0.5, 0.5]]}}, "values": {"formation_energy_eV_per_atom": -0.407, "energy_above_hull_meV_per_atom": 60, "cohesive_energy_eV_per_atom": 4.19, "band_gap_eV": 0.0, "states_at_fermi_level_per_eV_per_atom": 0.58, "unenhanced_sommerfeld_coefficient_mJ_per_K2_per_mol_of_atoms": 1.36, "density_g_per_cm3": 7.95, "volume_Å3_per_atom": 15.14, "magnetic_order": "antiferromagnetic", "kind_of_order_is_decided_in_this_method": false, "net_moment_μB_per_formula_unit": 0.0, "formation_energy_with_spin_orbit_eV_per_atom": -0.408, "band_gap_with_spin_orbit_eV": 0.0, "states_at_fermi_level_with_spin_orbit_per_eV_per_atom": 0.58, "dimensions_of_bonding": 3, "is_polar": false, "nearest_neighbours_Å": {"Ti–Ir": 2.69, "Ti–Zn": 2.69}, "neighbours": {"Ti": "2 Ir at 2.69 Å, 6 Zn (2 at 2.69 and 4 at 2.71 Å) and 6 Ti (4 at 3.10, 1 at 3.12 and 1 at 3.19 Å)", "Ir": "8 Ti at 2.69 Å and 6 Zn (4 at 3.10 and 2 at 3.16 Å)", "Zn1": "8 Ti at 2.71 Å, 4 Zn at 3.10 Å and 2 Ir at 3.16 Å", "Zn2": "8 Ti at 2.69 Å, 4 Ir at 3.10 Å and 2 Zn at 3.16 Å", "Zn3": "8 Ti at 2.71 Å and 6 Zn (4 at 3.10 and 2 at 3.16 Å)"}, "lowest_mixture_of_other_formulas": [{"formula": "Ti2Ir", "space_group": "I4/mmm", "share_of_atoms": 0.375, "formation_energy_eV_per_atom": -0.781, "structure_is_by_analogy": true}, {"formula": "TiZn2", "space_group": "P6_3/mmc", "share_of_atoms": 0.375, "formation_energy_eV_per_atom": -0.29, "structure_is_from": "the Materials Project"}, {"formula": "TiZn", "space_group": "P4/mmm", "share_of_atoms": 0.25, "formation_energy_eV_per_atom": -0.263, "structure_is_by_analogy": true}], "energy_above_that_mixture_meV_per_atom": 60}, "notes_on_the_results": {"notes": ["The magnetic order is undecided, since the lowest states are too close to rank with confidence. Only some starts reach its moments, and DFT often gives such a metal moments that the real one lacks, so this one's may not be real."]}, "run_times": {"relaxation_and_ground_state": ["The learned potential PET-MAD, first guess at the structure, which DFT may not use (8 atoms): 16 s on 4 vCPUs (AMD EPYC).", "r²SCAN single point, 16 runs: from 8 s (8 atoms, 256 k-points, light settings) to 40 s (8 atoms, 768 k-points, spin-polarised) on 4 vCPUs (AMD EPYC), summing to 5.1 min.", "r²SCAN single point, 5 runs (16 atoms, spin-polarised): from 10 s to 18 s (both of those: 128 k-points, light settings) on 16 vCPUs (AMD EPYC), summing to 64 s.", "r²SCAN relaxation (8 atoms, 294 k-points, 5 steps): 14 s on 4 vCPUs (AMD EPYC).", "r²SCAN relaxation, 2 runs (spin-polarised, 5 steps): 25 s (8 atoms, 768 k-points) and 35 s (16 atoms, 384 k-points) on 16 vCPUs (AMD EPYC).", "r²SCAN single point with band energies (16 atoms, 384 k-points, bands at 111 k-points, spin-polarised): 39 s on 16 vCPUs (AMD EPYC).", "r²SCAN single point with density of states (16 atoms, 147 k-points, 1,176-point k-mesh for the density of states, spin-polarised): 18 s on 16 vCPUs (AMD EPYC).", "r²SCAN+SOC single point with density of states (16 atoms, 147 k-points, 1,176-point k-mesh for the density of states): 68 s on 16 vCPUs (AMD EPYC).", "Together these used 89 vCPU-minutes."]}}